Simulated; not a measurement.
{"material": "amorphous Hf₆₁Nb₃₄Si₅ oxide", "nominal_atomic_percent": {"Hf": 19.24, "Nb": 10.73, "O": 68.45, "Si": 1.58}, "how_its_cells_were_made": "The learned potential PET-MAD-S 1.6 cooled 6 melts of about 100 atoms (starting temperature 4200 to 4500 K) at 92 to 99 K/ps, with its pressure corrected to DFT's, to 45% of their starting temperature, and then to 300 K in a few ps. VASP, in r²SCAN+rVV10 without spin, then relaxed each glass's atoms and volume at 0 K. Springs kept the hot anions from pairing. So fast a quench leaves more disorder than a real glass has, and the composition may really crystallise or unmix.", "cell": "Number 6 of 6. One cell's values scatter about the glass's.", "atoms_in_the_cell": {"Hf": 20, "Nb": 10, "O": 69, "Si": 2}, "structure": {"method": "A learned potential's quench, last relaxed in r²SCAN+rVV10 by our DFT code.", "cubic_cell_side_angstrom": 10.915, "positions_angstrom": {"Hf": [[4.11, 0.67, 4.31], [5.79, 9.1, 9.32], [8.42, 9.89, 3.62], [0.52, 0.95, 4.0], [9.48, 8.86, 9.0], [1.48, 4.11, 4.05], [7.88, 3.54, 10.8], [9.77, 0.04, 6.54], [5.99, 1.26, 1.39], [6.44, 4.57, 5.2], [2.43, 2.85, 9.56], [0.56, 2.89, 7.03], [5.42, 8.33, 5.58], [10.74, 5.72, 8.96], [5.52, 1.85, 9.16], [2.52, 0.15, 7.71], [10.09, 6.6, 3.39], [0.09, 8.72, 1.0], [2.14, 8.34, 9.37], [8.12, 7.38, 6.48]], "Nb": [[6.71, 6.03, 1.9], [8.53, 3.81, 7.61], [5.11, 9.22, 2.09], [3.94, 4.23, 2.18], [1.85, 8.99, 3.4], [1.96, 6.69, 6.05], [0.72, 3.88, 1.12], [9.12, 3.06, 2.93], [4.51, 5.62, 10.01], [10.41, 0.95, 10.01]], "O": [[9.58, 2.16, 7.31], [2.94, 2.44, 4.79], [4.84, 3.9, 6.21], [7.54, 2.59, 1.89], [9.18, 4.44, 9.41], [5.94, 0.28, 10.34], [5.91, 2.76, 0.05], [4.42, 0.11, 2.1], [9.46, 1.23, 3.21], [8.05, 0.48, 5.59], [9.22, 9.07, 6.98], [6.14, 0.89, 7.48], [4.97, 9.69, 4.21], [0.64, 10.14, 2.38], [7.18, 3.14, 8.88], [7.63, 5.28, 6.79], [5.82, 1.54, 4.81], [0.76, 2.25, 10.88], [3.7, 10.91, 6.17], [2.26, 10.8, 3.95], [7.44, 8.81, 4.91], [9.63, 3.54, 1.07], [1.19, 4.12, 8.66], [8.16, 3.92, 4.22], [6.93, 10.49, 2.29], [0.95, 1.46, 8.64], [5.06, 8.81, 0.32], [10.16, 10.21, 10.87], [10.2, 10.25, 4.64], [3.45, 8.37, 2.66], [0.87, 5.98, 4.63], [0.83, 7.54, 2.53], [2.18, 4.53, 6.11], [7.29, 2.91, 6.32], [3.55, 4.72, 3.91], [1.91, 8.98, 0.26], [6.3, 6.58, 5.27], [10.25, 4.62, 7.12], [4.3, 3.9, 9.15], [4.64, 5.7, 1.06], [6.32, 7.76, 2.5], [7.71, 8.92, 9.75], [9.61, 10.9, 8.55], [2.84, 3.61, 0.48], [1.12, 9.67, 8.29], [3.72, 9.4, 8.68], [5.5, 6.96, 9.3], [4.61, 2.51, 2.45], [10.86, 7.68, 10.05], [2.9, 6.41, 9.79], [10.58, 4.58, 2.96], [6.29, 8.59, 7.32], [5.93, 4.8, 3.09], [8.46, 5.9, 2.37], [6.99, 5.35, 0.16], [3.57, 1.18, 9.25], [0.78, 0.77, 6.19], [1.99, 4.89, 2.22], [1.54, 8.37, 5.15], [9.35, 8.46, 2.52], [8.86, 1.71, 10.4], [0.12, 2.85, 4.99], [0.4, 5.27, 10.91], [1.03, 2.45, 2.68], [9.21, 6.95, 8.22], [2.74, 2.44, 7.3], [1.26, 6.89, 7.76], [9.35, 6.85, 5.11], [3.72, 7.17, 6.04]], "Si": [[3.37, 3.35, 6.09], [6.79, 1.38, 6.08]]}}, "density": {"method": "The volume that VASP's r²SCAN+rVV10 gave after the learned potential's quench.", "known_error": "It was 4% from the measured density (root mean square) in 45 oxide glasses and dense films.", "g_per_cm3": 7.23}, "thermal_conductivity": {"method": "Calculated by the harmonic theory of Allen and Feldman, in r²SCAN+rVV10 without spin, by our plane-wave PAW DFT code. That relaxed the cell's atoms again at its volume, to 0.003 eV/Å, and found its force constants by perturbation theory, at 500 eV and Γ. They were interpolated to 4×4×4 wavevectors, with the long-ranged forces of the Born charges. A mode's diffusivity sums its couplings to the others by the heat flux, and we gave that sum's delta function a Gaussian's standard deviation of 1.1 meV, which is four spacings of the lower half of the modes. The modes have Bose–Einstein statistics, and the structure is frozen at every temperature. Anharmonicity, the long free paths of sound waves, any electrons' heat and a film's interfaces are left out.", "known_error": "It usually reads low, and it failed its check on films. For about 55 bulk oxide glasses at room temperature, it gave a median 0.8 of the measured value, and 0.65 to 1.1 for eight in ten. About a quarter of those were measured as diffusivities, which we multiplied by our own heat capacities. For 19 oxide and nitride films the median was 0.8 too, but that range was 0.5 to 1.6, and it predicted the changes between one laboratory's films no better than assuming none. In–Zn and In–Ga–Zn oxides read 0.45 to 0.75, and no oxide of Hf or Zr could be checked. Other temperatures are nearly unchecked, and the cold values can be much lower still, as Si₃N₄'s was at 100 K.", "at_300_k_w_per_m_k": 0.747, "along_x_y_and_z_at_300_k_w_per_m_k": [0.747, 0.717, 0.779], "by_temperature_w_per_m_k": {"100 K": 0.374, "150 K": 0.512, "200 K": 0.615, "250 K": 0.691, "300 K": 0.747, "400 K": 0.82, "500 K": 0.861, "600 K": 0.887}}, "dielectric_response": {"method": "Perturbation theory in r²SCAN+rVV10 by our DFT code, on a shifted 2×2×2 mesh, with the ions' part from the harmonic modes at Γ. One soft mode can dominate that part in a cell.", "known_error": "These weren't themselves checked against measurements. In 356 oxide cells both constants were a median 2% above those of a method in VASP, whose static constant erred by about 25% against measured oxides. That one was 1.6 to 1.8 times too high for five of nine films with much La or Zr, and only 0.4 to 0.6 of the four highest measured constants, those of Nb₂O₅, SrTa₂O₆, LaLuO₃ and a bismuth borate.", "electronic_dielectric_constant": 4.34, "static_dielectric_constant": 19.6, "mean_born_charges_e": {"Hf": 5.14, "Nb": 5.61, "O": -2.41, "Si": 3.7}}, "run_times": ["r²SCAN+rVV10 relaxation, perturbation theory with a field and Allen–Feldman sums in our DFT code (101 atoms): 818 s on 16 vCPUs (AMD EPYC)."]}